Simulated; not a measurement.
{"formula": "SrSe", "space_group": "P6_3/mmc", "property": "effective masses", "method": {"name": "r²SCAN+rVV10 without spin–orbit coupling or phonons, as the bare bands' conductivity masses, averaged over each edge's carriers at 300 K", "program": "The DFT code and BoltzTraP2 26.3.1", "known_error": "In our tests against HSE06 with spin–orbit coupling, r²SCAN's mean masses were 8% off for the electrons of 12 semiconductors and 13% off for the holes of nine, which were mostly too light."}, "notes": ["A carrier's mass is the harmonic mean over directions.", "The distance to the next band is the least at one k-point, among the states within 0.1 eV of the edge.", "Spin–orbit coupling splits a degenerate valence top, and can make the holes' density-of-states mass lighter.", "The remaining notes are on the crystal's structure and ground state.", "The gap in r²SCAN+rVV10 is typically 20 to 30% too narrow, by our tests."], "structure": {"cell": {"a": 4.329, "c": 7.586}, "sites": [["Sr", "2a", 0, 0, 0], ["Se", "2c", "1/3", "2/3", 0.25]], "relaxed_in": "r²SCAN+rVV10", "starting_structure": "a calculated one from the Alexandria database"}, "values": {"electron_mass_mₑ": 0.46, "electron_masses_by_direction_mₑ": {"in the ab plane": 0.41, "along c": 0.6}, "electron_density_of_states_mass_mₑ": 1.1, "effective_density_of_conduction_states_at_300_K_per_cm3": 3e+19, "conduction_bottom_at": "M", "distance_to_the_next_conduction_band_eV": 1.41, "hole_mass_mₑ": 0.78, "hole_masses_by_direction_mₑ": {"in the ab plane": 0.73, "along c": 0.91}, "hole_density_of_states_mass_mₑ": 1.2, "effective_density_of_valence_states_at_300_K_per_cm3": 3.3e+19, "valence_top_at": "Γ", "distance_to_the_next_valence_band_eV": 0.0}, "ground_state": {"method": "r²SCAN+rVV10", "program": "dft", "energy_above_hull_meV_per_atom": 96, "magnetic_order": "none"}, "notes_on_the_results": {"notes": ["Two bands meet at the valence top, to within 5 meV.", "The remaining notes are on the crystal's structure and ground state.", "The crystal lies 96 meV per atom above another structure of this formula, a measured one (COD 9008729) in space group Fm-3m."]}, "run_times": {"this_property": ["r²SCAN+rVV10 single point with band energies, 6 runs (4 atoms, 81 k-points): from 7 s (bands at 13 k-points) to 14 s (bands at 320 k-points) on 4 vCPUs (AMD EPYC), summing to 60 s.", "BoltzTraP2, band interpolation and Boltzmann transport (4 atoms, 4 bands, 352 irreducible k-points): 35 s on 4 vCPUs (AMD EPYC).", "Together these used 6.3 vCPU-minutes."]}}